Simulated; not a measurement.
{"formula": "Co4SnSb12", "space_group": "Im-3", "property": "surface energy and work function", "of": {"face": "(1 0 0)", "terminations": ["2 Sb, with 2 Sb at 0.08 Å and 4 Co at 0.84 Å beneath it as cut", "SnSb4, with 2 Sb at 1.45 Å beneath it as cut"]}, "method": {"name": "r²SCAN on a slab", "program": "dft", "known_error": "In our r²SCAN tests, work functions were 0.2 eV too low on average and up to 0.7 (37 faces of 16 crystals), and five elements' mean surface energies within 21% of measurement; compounds' are untested."}, "notes": ["The slab has no spin, so any moment that Co would take up at the face is left out.", "The surface stress is rough: in our test on one face of a metal, it went from 0.8 to 1.9 N/m with the mesh and the thickness.", "The slab's two sides differ, so its energy and stress are their means, and any pair of numbers is in the order of the terminations.", "The slab is bare and stoichiometric. A learned potential (PET-OMat) chose its cut and starting positions, from which r²SCAN relaxed it, with its middle held. A reconstruction may have been missed, and no other thickness was tried.", "The values leave out spin–orbit coupling.", "The remaining notes are on the crystal's structure and ground state.", "r²SCAN puts the magnetic metals Cr, Fe and Co too low in energy beside many of their compounds, so one that has been made can seem unstable, most of all where that element is among its competing phases. r²SCAN puts grey tin, the reference for Sn, about 0.1 eV per atom too far below white tin, the metal (against the real difference in Mehl et al., arXiv:2010.07168). So a metal's formation energy can be about 0.1 eV too high for each Sn atom, as our fit to measured intermetallics also finds, with a wide scatter. That changes its energy above the hull only where elemental Sn is a competing phase."], "values": {"mean_surface_energy_J_per_m2": 0.71, "work_function_eV": [4.63, 4.57], "mean_tensile_surface_stress_averaged_over_directions_N_per_m": 1.0, "outer_atoms_move_out_from_slab_middle_A": [{"Sb": -0.18}, {"Sn": 0.25, "Sb": 0.0}]}, "structure": {"cell": {"a": 9.137}, "sites": [["Co", "8c", 0.25, 0.25, 0.25], ["Sn", "2a", 0, 0, 0], ["Sb", "24g", 0, 0.1583, 0.3324]], "relaxed_in": "r²SCAN", "starting_structure": "a calculated one from the Materials Project", "slab": {"atoms": 51, "thickness_A": 13.7, "surface_cell": {"a": 9.14, "b": 9.14, "gamma": 90.0}}}, "ground_state": {"method": "r²SCAN", "program": "dft", "energy_above_hull_meV_per_atom": 86, "magnetic_order": "none"}, "notes_on_the_results": {"notes": ["The cut breaks 4.8 Co–Sb (2.55 Å), 4.8 Sb–Sb (2.89 to 3.06 Å) and 4.8 Sn–Sb (3.36 Å) bonds per nm², for the two new faces together."]}, "run_times": {"this_property": ["The learned potential PET-OMat, first guess at the structure, which DFT may not use (17 atoms): 6 s on 4 vCPUs (AMD EPYC).", "The learned potential PET-OMat, screening and relaxations of candidate slabs, 3 runs (at most 112 atoms): from 99 s (1 face) to 6.5 min (8 faces) on 16 vCPUs (AMD EPYC), summing to 10 min.", "r²SCAN relaxation in a fixed cell, 5 runs (cell with vacuum): from 67 s (51 atoms, 16 k-points, 6 steps) to 4.1 min (51 atoms, 15 k-points, 7 steps) on 16 vCPUs (Intel Xeon), summing to 12 min.", "r²SCAN single point, 8 runs: from 59 s (17 atoms, 539 k-points) to 3.5 min (51 atoms, 35 k-points, cell with vacuum) on 16 vCPUs (Intel Xeon), summing to 16 min.", "Together these used 10 vCPU-hours.", "These runs were for 5 cuts of its faces together."]}}